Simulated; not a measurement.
{"formula": "La2Y3N4", "space_group": "C2/m", "property": "Bader charges", "method": {"name": "r²SCAN, with Bader's analysis of the density", "program": "our DFT code", "known_error": "In our tests on over 100 crystals, our DFT code's and VASP's mean charges of an element differed by 0.01 e in the median, and by about 0.3 e at most, in perchlorates, where our DFT code's match a calculation with all the electrons."}, "notes": ["Sites are numbered by element in the order of the structure's list, and are given only where an element's atoms differ by 0.05 e or more.", "A Bader charge is not an oxidation state: in a salt it's usually smaller, and in an alloy it also counts how the atoms share the space.", "Our own script averages the atoms' charges, and gives any maximum of the density on a bond between two like atoms of a non-metal or metalloid to those atoms.", "Electrons between the atoms, as in an electride, count as an atom's unless the density has a maximum there.", "The remaining notes are on the crystal's structure and ground state.", "r²SCAN can give a metal moments that are too large, or that the real one lacks, and can choose the wrong order."], "caution": "The crystal's structure or ground state is in some doubt; see the notes after the results.", "values": {"mean_charges_e": {"La": 1.25, "Y": 1.73, "N": -1.93}, "charges_of_unlike_sites_e": {"Y1": 1.91, "Y2": 1.65, "N1": -1.89, "N2": -1.97}, "mean_basin_volumes_Å3": {"La": 24.6, "Y": 15.6, "N": 16.4}}, "structure": {"cell": {"a": 11.666, "b": 3.496, "c": 8.846, "beta": 116.46}, "sites": [["La", "4i", 0.4004, 0, 0.6104], ["Y", "2a", 0, 0, 0], ["Y", "4i", 0.2159, 0, 0.825], ["N", "4i", 0.1897, 0, 0.2809], ["N", "4i", 0.3923, 0, 0.0898]], "relaxed_in": "r²SCAN", "starting_structure": "a calculated one from the Alexandria database"}, "ground_state": {"method": "r²SCAN", "program": "our DFT code", "energy_above_hull_meV_per_atom": 95, "magnetic_order": "ferromagnetic", "kind_of_order_is_decided_in_this_method": false}, "notes_on_the_results": {"notes": ["The remaining notes are on the crystal's structure and ground state.", "The magnetic order is undecided, since a rougher run with opposed spins, which are slight within the atomic spheres, ended near or below parallel spins and wasn't followed up."]}, "run_times": {"this_property": ["Our DFT code, r²SCAN single point with Bader charges (9 atoms, 525 k-points, spin-polarised): 36 s on 16 vCPUs (AMD EPYC)."]}}